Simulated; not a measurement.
{"formula": "Sm3InS6", "space_group": "Pnnm", "property": "refractive index and optical absorption", "method": {"name": "r²SCAN by independent particles, moved to HSE06's gap, without excitons, local fields, phonons or spin–orbit coupling", "program": "our DFT code", "known_error": "We have no test with 4f electrons held in the core, and in our tests on 54 other crystals with direct gaps over 1.2 eV, it missed the refractive index measured below the gap by 3% on average."}, "notes": ["The 4f electrons of Sm are held in the core, so every transition from or to them is missing, and the real crystal can absorb light below these onsets.", "Spin–orbit coupling, which is left out, may lower the onsets.", "The onsets share the error of HSE06's gap. In our tests on six semiconductors with 4f electrons in the core, HSE06's gap was narrower than the measured one, mostly an edge of absorption, by 0.35 eV on average and by up to 0.6.", "The remaining notes are on the crystal's structure and ground state.", "Sm is calculated as trivalent, with its 4f electrons held in the core, so their moment and levels are left out. Its PAW file is pslibrary's, regenerated with an added f projector that was set by agreement with VASP.", "Sm's empty 4f level may really lie below the conduction band, and narrow the gap.", "The gap in r²SCAN is typically 20 to 30% too narrow, by our tests."], "caution": "Some of these results are doubtful; see the notes after them.", "structure": {"cell": {"a": 13.71, "b": 16.648, "c": 3.918}, "sites": [["Sm", "4g", 0.2482, 0.106, 0], ["Sm", "4g", 0.3111, 0.8539, 0], ["Sm", "4g", 0.4597, 0.2769, 0], ["In", "2a", 0, 0, 0], ["In", "2c", 0, 0.5, 0], ["S", "4g", 0.1114, 0.2528, 0], ["S", "4g", 0.1121, 0.8851, 0], ["S", "4g", 0.182, 0.7135, 0], ["S", "4g", 0.1896, 0.4801, 0], ["S", "4g", 0.4054, 0.5839, 0], ["S", "4g", 0.4794, 0.1034, 0]], "relaxed_in": "r²SCAN", "starting_structure": "a calculated one from the Materials Project"}, "values": {"refractive_index_at_long_wavelengths": 2.67, "electronic_permittivity": 7.12, "refractive_index_at_589_nm": 2.91, "refractive_index_at_589_nm_by_polarisation": {"along a": 2.85, "along b": 2.99, "along c": 2.9}, "birefringence_at_long_wavelengths": 0.068, "birefringence_at_589_nm": 0.138, "abbe_number": null, "onset_of_direct_absorption_at_1_per_μm_eV": 2.32, "onset_above_band_gap_eV": 0.58, "onset_of_direct_absorption_at_10_per_μm_eV": 3.31, "direct_absorption_at_589_nm_per_μm": 0.39, "efficiency_of_an_ideal_solar_cell_0.5_μm_thick_by_direct_absorption_percent": 14.3}, "ground_state": {"method": "r²SCAN", "program": "our DFT code", "energy_above_hull_meV_per_atom": 0, "magnetic_order_without_4f_moments": "none"}, "notes_on_the_results": {"notes": ["Every transition is moved up by 0.47 eV, which makes the least direct gap 1.75 eV, as in HSE06. That is also its band gap.", "The transition across r²SCAN's least direct gap, at Γ, is forbidden or nearly so: its Kane energy 2|p|²/m is under 0.01 eV. The first transition at that point whose mean Kane energy is 1 eV or more lies 0.79 eV higher.", "Direct absorption that is under 1 per μm, but can still matter in a thick piece, begins at the least direct gap of 1.75 eV.", "Some polarisation reaches 1 per μm at 2.15 eV, and at 2.42 eV all of them do, a spread of 0.27 eV. By axis, it is first reached at 2.36 eV along a, 2.15 eV along b and 2.42 eV along c.", "Up to 9 eV, the mean ε₂, smoothed by 0.1 eV, has a peak of 12 at 5.5 eV.", "Light of 589 nm lies above the direct gap, so the index there is the real part of a complex one, which we haven't tested and which can change fast with the wavelength. The mean index rises by 0.2150 from 656 to 486 nm, for an Abbe number of 8.9, which doesn't count, since the crystal absorbs at or near those wavelengths.", "Sunlight (AM1.5G) offers 21.2 mA/cm² above the band gap of 1.75 eV, of which a film 500 nm thick on a mirror, with no reflection at its front, absorbs 10.9. With only the radiative loss of a perfect absorber with that gap, a film's efficiency would be 14.3%.", "The remaining notes are on the crystal's structure and ground state.", "The crystal's relaxation moved far from the starting structure.", "The crystal's relaxation began in space group P2_12_12 with 40 atoms in the primitive cell, and ended within 0.03 Å of the higher symmetry of space group Pnnm."]}, "run_times": {"this_property": ["Our DFT code, HSE06 single point with band energies (40 atoms, 10 k-points, bands at 7 k-points): 9.2 min on 32 vCPUs (AMD EPYC).", "Our DFT code, r²SCAN single point with independent-particle optics (40 atoms, 24 k-points, 390 bands, k·p interpolation between the k-points): 95 s on 16 vCPUs (AMD EPYC).", "Our DFT code, r²SCAN single point with independent-particle optics (40 atoms, 24 k-points, 1 k-point for the optics, 117 empty bands): 48 s on 16 vCPUs (AMD EPYC).", "Together these used 5.5 vCPU-hours."]}}